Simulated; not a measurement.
{"formula": "Tl2CdBr4", "space_group": "Pbam", "property": "effective masses", "method": {"name": "r²SCAN+rVV10 without spin–orbit coupling or phonons, as the bare bands' conductivity masses, averaged over each edge's carriers at 300 K", "program": "The DFT code and BoltzTraP2 26.3.1", "known_error": "Without spin–orbit coupling, masses in compounds of Tl, Pb, Bi, Po or At can be far off, and in our tests on two lead chalcogenides were about four times the measured ones or more."}, "notes": ["A carrier's mass is the harmonic mean over directions.", "The distance to the next band is the least at one k-point, among the states within 0.1 eV of the edge.", "Spin–orbit coupling on its heavy atoms can change the masses markedly.", "Coordinates of k are in the reciprocal axes of the conventional cell.", "The remaining notes are on the crystal's structure and ground state.", "Without spin–orbit coupling, the gap in r²SCAN+rVV10 of a halide of Tl or Pb is typically about 10% too narrow.", "With spin–orbit coupling a gap in r²SCAN+rVV10 is usually too narrow, so it needn't be nearer the real one than the gap without."], "values": {"electron_mass_mₑ": 0.73, "electron_masses_by_direction_mₑ": {"along c": 0.33, "along a": 1.3, "along b": 3.1}, "electron_density_of_states_mass_mₑ": 1.3, "effective_density_of_conduction_states_at_300_K_per_cm3": 3.9e+19, "conduction_bottom_at": "zone-boundary point k = (0, 0, 0.5)", "distance_to_the_next_conduction_band_eV": 0.0, "hole_mass_mₑ": 1.6, "hole_masses_by_direction_mₑ": {"along c": 0.87, "along a": 2.5, "along b": 3.6}, "hole_density_of_states_mass_mₑ": 2.4, "effective_density_of_valence_states_at_300_K_per_cm3": 9.1e+19, "valence_top_at": "Γ", "distance_to_the_next_valence_band_eV": 0.0}, "structure": {"cell": {"a": 8.584, "b": 12.452, "c": 4.214}, "sites": [["Tl", "4g", 0.0811, 0.3291, 0], ["Cd", "2b", 0, 0, 0.5], ["Br", "4g", 0.199, 0.0672, 0], ["Br", "4h", 0.135, 0.8031, 0.5]], "relaxed_in": "r²SCAN+rVV10", "starting_structure": "a calculated one, made by putting other elements into a structure from the Materials Project or the Crystallography Open Database and relaxing it with the learned potential PET-OMat"}, "ground_state": {"method": "r²SCAN+rVV10", "program": "dft", "energy_above_hull_meV_per_atom": 25, "magnetic_order": "none"}, "run_times": {"this_property": ["r²SCAN+rVV10 single point with band energies, 6 runs (14 atoms, 30 k-points): from 7 s (bands at 30 k-points) to 25 s (bands at 320 k-points) on 16 vCPUs, summing to 97 s.", "r²SCAN+rVV10 single point with band energies (14 atoms, 30 k-points, bands at 2 k-points): 11 s on 4 vCPUs (Intel Xeon).", "BoltzTraP2, band interpolation and Boltzmann transport (14 atoms, 5 bands, 453 irreducible k-points): 10 s on 4 vCPUs (AMD EPYC).", "Together these used 27 vCPU-minutes."]}}